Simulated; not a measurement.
{"formula": "Sc2S3", "space_group": "Fddd", "property": "point defect", "of": {"defect": "F on S's site", "site": ["S", "16e", 0.3654, 0.125, 0.125]}, "method": {"name": "DD-RSH-CAM supercell at one k-point, with the atoms held where r²SCAN left them after a search in PBEsol, and corrected for its size", "program": "VASP 6.6.1, with our DFT code for the band gap and the permittivities, and pydefect 0.10.1 for the correction", "known_error": "Seventeen donors' levels were 0.19 eV from measured ones on average, but the six deeper than 0.1 eV were 0.4 off and the worst 1.7."}, "notes": ["Charges from +1 to −1 were calculated, in a supercell of 60 atoms whose images lie 10.4 Å apart. There, at one mean-value k-point, away from Γ, VASP relaxed nine defect structures with PBEsol, and then, with r²SCAN, the best at each charge that the defect held. A relaxation stops, often at its first step in the second functional, once it is predicted to gain under 4 meV more in the first or 8 meV in the second, and that gain is counted. One that runs out of steps may have up to 50 meV left. The size correction (after Kumagai and Oba) uses a static permittivity of 19 to 20 by axis. Of two sites it is on the one that is lowest at a charge of +1, by 0.00 eV in PBEsol. Its other charges were started only there, and on another site its levels may differ.", "Only the nearest neighbours are listed, so longer bonds may be left out.", "A shallow level's depth isn't the hybrid's own, since the model takes its mass and permittivity from the study in r²SCAN.", "The remaining notes are on the crystal's structure and ground state.", "The gap in r²SCAN is typically 20 to 30% too narrow, by our tests."], "caution": "Some of these results are doubtful; see the notes after them.", "values": {"host_band_gap_eV": 2.37, "stable_charges": [1, 0], "further_charges_may_be_stable": true, "transition_levels": [{"charges": "+1/0", "above_valence_band_eV": 2.35, "below_conduction_band_eV": 0.02, "kind": "shallow donor"}]}, "structure": {"origin_choice": 2, "cell": {"a": 7.414, "b": 10.418, "c": 22.121}, "sites": [["Sc", "16g", 0.125, 0.125, 0.0414], ["Sc", "16g", 0.125, 0.125, 0.3775], ["S", "16e", 0.3654, 0.125, 0.125], ["S", "32h", 0.1166, 0.3702, 0.2056]], "relaxed_in": "r²SCAN", "starting_structure": "a calculated one from the Materials Project"}, "ground_state": {"method": "r²SCAN", "program": "our DFT code", "energy_above_hull_meV_per_atom": 0, "magnetic_order": "none"}, "notes_on_the_results": {"notes": ["VASP then ran DD-RSH-CAM on two of the defect's structures and on the perfect cell, with the atoms held. Those are the states that were stable in r²SCAN or might become so, and the hybrid hasn't tested any other charge. The valence-band top is the perfect cell's highest level, moved by r²SCAN's step from its k-point to the true top, and the gap of 2.4 eV is DD-RSH-CAM's by our DFT code. DD-RSH-CAM's share of exact exchange falls from 100% at short range to 14% at long range, which is the inverse of the crystal's electronic permittivity, and is half way between at 0.4 Å.", "As the Fermi level rises through the gap, the defect's charge goes from +1 to 0. (+1/0) is shallow: no deeper state of its electron was found, and a hydrogen-like model with a calculated band mass of 0.57 free-electron masses binds it by roughly 0.02 eV. No negative state was found to be stable in the gap.", "Counting from the valence-band top, the study from r²SCAN's energies, in HSE06's gap of 2.0 eV, has (+1/0) shallow, about 0.02 eV from the conduction-band bottom by a hydrogen-like model.", "At a charge of +1, it has 3 Sc at 2.20 to 2.77 Å, where S had 4 Sc at 2.57 to 2.61 Å (of which 1 Sc is now 2.87 Å away), and lies 0.6 Å off the site.", "In DD-RSH-CAM some of the charge is in a band at a charge of 0, so that state is left out.", "At a charge of −1 the extra electrons spread widely from each of the search's usual starting structures that settled in PBEsol, whose conduction band lies too low. So four distorted starting structures were relaxed again at a k-point where that band lies 0.24 eV higher. None gave a settled structure with those electrons localised in the gap. A DX centre isn't ruled out.", "These further numbers aren't settled. A state at a charge of 0 isn't counted, since some of the charge is in a band. If it is counted, then by DD-RSH-CAM's own states, at +1 and 0, (+1/0) lies 0.05 eV inside the conduction band. The energy of so spread an electron depends on the cell. At its one k-point, the perfect crystal's lowest empty level lies 0.38 eV above the conduction-band bottom, and the electron gains up to 0.24 eV by exchange with itself."]}, "run_times": {"this_property": ["Our DFT code, r²SCAN DFPT permittivity and Born charges with their ground state (20 atoms, 48 k-points, further k-points of its own for the field's response): 58 s on 16 vCPUs (AMD EPYC).", "Our DFT code, RPA@r²SCAN dielectric matrix at one q-point with its ground state (20 atoms, 3 k-points, 1,782 empty bands, 150 eV screening cutoff): 56 s on 16 vCPUs (AMD EPYC).", "Our DFT code, DD-RSH-CAM single point (20 atoms, 48 k-points): 2.7 min on 32 vCPUs (AMD EPYC).", "Our DFT code, r²SCAN single point (20 atoms, 24 k-points): 10 s on 4 vCPUs (AMD EPYC).", "Our DFT code, HSE06 single point (20 atoms, 48 k-points): 1.7 min on 32 vCPUs (AMD EPYC).", "Our DFT code, r²SCAN single point with band energies (20 atoms, 63 k-points, bands at 4 k-points): 13 s on 4 vCPUs (AMD EPYC).", "Our DFT code, r²SCAN DFPT Γ-point phonons, permittivity and Born charges with their ground state (20 atoms, 48 k-points, further k-points of its own for the field's response): 70 s on 16 vCPUs (AMD EPYC).", "pydefect, finite-size charge corrections, 9 runs: 1 to 3 s each on 4 vCPUs (AMD EPYC), summing to 20 s.", "Its runs, timed or not, include those on the perfect crystal, and the semilocal search for the defect's structures."]}}